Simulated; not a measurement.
{"formula": "Ca3Al2P4", "space_group": "C2/c", "property": "point defect", "of": {"defect": "P on Al's site"}, "method": {"name": "HSE06 supercell at one k-point, with the atoms held where r²SCAN left them after a search in PBEsol, and corrected for its size", "program": "VASP 6.6.1, with our DFT code for the band gap and the permittivities, and pydefect 0.10.1 for the correction", "known_error": "This sort of defect wasn't checked systematically, but donors' levels deeper than 0.1 eV were 0.3 eV from measured ones on average, and anion vacancies' 0.5 eV."}, "notes": ["Charges from +2 to −2 were calculated, in a supercell of 54 atoms whose images lie 9.8 Å apart. There, at one mean-value k-point, away from Γ, VASP relaxed 20 defect structures with PBEsol, and then, with r²SCAN, the best at each charge that the defect held. A relaxation stops, often at its first step in the second functional, once it is predicted to gain under 4 meV more in the first or 8 meV in the second, and that gain is counted. One that runs out of steps may have up to 50 meV left. The size correction (after Kumagai and Oba) uses a static permittivity of 14 to 22 by axis.", "Only the nearest neighbours are listed, so longer bonds may be left out.", "The remaining notes are on the crystal's structure and ground state.", "The gap in r²SCAN is typically 20 to 30% too narrow, by our tests."], "values": {"host_band_gap_eV": 1.93, "stable_charges": [2, 0, -2], "further_charges_may_be_stable": true, "transition_levels": [{"charges": "+2/0", "above_valence_band_eV": 0.79, "below_conduction_band_eV": 1.14}, {"charges": "0/-2", "above_valence_band_eV": 1.44, "below_conduction_band_eV": 0.49}]}, "structure": {"cell": {"a": 12.631, "b": 9.821, "c": 6.46, "beta": 90.39}, "sites": [["Ca", "4e", 0, 0.0986, 0.25], ["Ca", "8f", 0.1206, 0.3708, 0.972], ["Al", "8f", 0.2037, 0.124, 0.5892], ["P", "8f", 0.1136, 0.3281, 0.4765], ["P", "8f", 0.1558, 0.0859, 0.9359]], "relaxed_in": "r²SCAN", "starting_structure": "a calculated one from the Materials Project"}, "ground_state": {"method": "r²SCAN", "program": "our DFT code", "energy_above_hull_meV_per_atom": 0, "magnetic_order": "none"}, "notes_on_the_results": {"notes": ["VASP then ran HSE06 on five of the defect's structures and on the perfect cell, with the atoms held. Those are the states that were stable in r²SCAN or might become so, and the hybrid hasn't tested any other charge. The valence-band top is the perfect cell's highest level, moved by r²SCAN's step from its k-point to the true top, and the gap of 1.9 eV is HSE06's by our DFT code.", "As the Fermi level rises through the gap, the defect's charge goes from +2 to 0, then −2. (+2/0) lies 0.79 eV above the valence-band top and 1.14 eV below the conduction-band bottom. It takes more than one electron at once, but there the charge +1 lies 0.09 eV higher, so near that a negative U isn't shown. (0/−2) lies 1.44 eV above the valence-band top and 0.49 eV below the conduction-band bottom. It takes more than one electron at once (negative U), and there the charge −1 lies 0.17 eV higher.", "Counting from the valence-band top, the study from r²SCAN's energies, in the same gap, has (+2/0) at 0.75 eV; (0/−2) at 1.41 eV.", "At a charge of +2, it has 4 P at 2.18 to 2.22 Å, where Al had 4 P at 2.35 to 2.41 Å. At a charge of 0, it has 3 P at 2.17 to 2.26 Å, where Al had 4 P at 2.35 to 2.41 Å (of which 1 P is now 3.03 Å away), and lies 0.3 Å off the site. At a charge of −2, it has 2 P at 2.20 Å and 1 Al at 2.65 Å, where Al had 4 P at 2.35 to 2.41 Å (of which 2 P are now 3.50 to 4.12 Å away), and lies 1.8 Å off the site."]}, "run_times": {"this_property": ["Our DFT code, r²SCAN single point (18 atoms, 24 k-points): 9 s on 4 vCPUs (Intel Xeon Platinum 8375C).", "Our DFT code, HSE06 single point with band energies (18 atoms, 36 k-points, bands at 1 k-point): 3.3 min on 16 vCPUs (AMD EPYC).", "Our DFT code, r²SCAN single point with band energies (18 atoms, 50 k-points, bands at 4 k-points): 17 s on 4 vCPUs (Intel Xeon 6975P-C).", "Our DFT code, r²SCAN DFPT Γ-point phonons, permittivity and Born charges with their ground state (18 atoms, 48 k-points, further k-points of its own for the field's response): 5.5 min on 4 vCPUs (Intel Xeon 6975P-C).", "pydefect, finite-size charge corrections, 22 runs: 2 to 3 s each on 4 vCPUs (AMD EPYC), summing to 61 s.", "Its runs, timed or not, include those on the perfect crystal, and the semilocal search for the defect's structures."]}}